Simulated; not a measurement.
{"material": "amorphous SiO₂/largely crystalline HfO₂ with an oxide layer of 75% Yb and 25% Ba", "family": "dipole layers between amorphous silica and largely crystalline hafnia", "design": {"dopant": "Ba", "codopant": "Yb", "share": 75}, "added_cations_1e14_per_cm2": {"Ba": 1.81, "Yb": 5.44}, "method": "Learned potentials made this structure. NEP89 quenched the two films, and PET-MAD relaxed them, and then, with every mass set to 25 u, melted the middle of the stack at 5000 K, held it at 3200 K for 4.5 ps, cooled it to 1400 K in 9 ps and then to 100 K, and relaxed it. r²SCAN in VASP at 420 eV (PAW, Γ point, dipole correction) then relaxed it for up to 12 steps, towards 0.12 eV/Å. Atoms tagged 0 stayed where the potentials put them, and those tagged 2 moved as one body. A threshold shift is the vacuum step of a blank, which is the same stack with a layer of HfO₂, less this stack's. The learned potential is poor for open 4f shells, so it melted Lu in place of Yb, and only the DFT relaxation tells the two apart. There Yb is trivalent, with its 4f electrons held in the core, so their levels are left out of the gap. Our DFT code has no PAW file of Eu, Gd or Yb with 4f in the core, so VASP calculated these cells. The undoped ones are our DFT code's.", "check_against_measurements": "This method missed its check: for six elements, differences between mean shifts were 0.32 V off, where 0.25 was allowed and predicting no change gives 0.44. That supports a large change's direction, and not its size. The other quantities are unchecked. No measured shift was compared for Ba. No measured shift was compared for Yb.", "limits": "There is no silicon channel, gate metal or fixed charge, and the layer was put at the interface by hand. The potentials have no explicit long-range electrostatics. PET-MAD's energies favour large dipoles more than r²SCAN's do, so it probably exaggerates differences between layers. The slab's free faces can set its gap. The melt's height is fixed by an assumed volume for each oxide, which the added thickness mostly repeats.", "note": "This is one small glass. Its step scatters from glass to glass by 0.6 to 1.2 V, depending on the layer, so only the mean of many is a prediction. A state's shares are of its weight inside VASP's PAW spheres, and another division would give other shares.", "zero_of_the_shifts": "The blank only adds HfO₂ to HfO₂, which should shift nothing, yet its vacuum step lies 0.26 ± 0.05 V from that of the stack with no layer, for an unknown cause. So the zero of these shifts is unsure by about that much, and those from the blank were mostly more negative than the measured ones.", "threshold_shift_of_all_cells_V": {"mean": -0.688, "standard_error": 0.084, "cells": 128, "mean_from_the_stack_with_no_layer": -0.423}, "r2SCAN": {"vacuum_step_hafnia_less_silica_eV": -1.176, "slab_gap_eV": 4.437, "highest_filled_state_shares": {"Si": 0.0, "O": 0.9, "Hf": 0.05, "Yb": 0.05, "Ba": 0.01}, "lowest_empty_state_shares": {"Si": 0.01, "O": 0.14, "Hf": 0.84, "Yb": 0.01, "Ba": 0.0}, "threshold_shift_V": -0.602, "largest_force_left_eV_per_angstrom": 0.202, "dopants": {"Ba": {"effective_coordination_number": 4.62, "oxygen_bond_angstrom": 2.736, "share_of_its_oxygens_on_Si": 0.67, "share_of_its_oxygens_on_Hf": 0.56}, "Yb": {"effective_coordination_number": 5.23, "oxygen_bond_angstrom": 2.185, "share_of_its_oxygens_on_Si": 0.57, "share_of_its_oxygens_on_Hf": 0.57}}, "Si_O_Si_bridges": 37, "oxygens_on_one_Si": 22, "O_O_bonds": 0}, "structure_from_the_learned_potentials": {"cell_angstrom": [10.5, 10.5, 29.0], "elements": "Si O O Si O O O O O O O O O O Si O O O O Si O Si O Si O O O Si O O Si O Si Si O O O O O Si O O Si Si Si Si Si O O O O O O Si Si O O O Si Si Si Si O O O O O O Si Si O O O O O Hf O O Hf Hf O O O Hf Hf O Hf O Hf O O Hf O O O O O O O O O O Hf Hf O Hf O Hf Hf Hf O O Hf O O O O O O O O Hf O O O O O O Hf O O Hf O Hf Hf O Hf O Hf Hf Hf O O O Yb O O O Yb O O Ba Yb Ba Yb Yb O O Yb O O O O", "tags": "0110000011001011011111110101001001100110111010111110011011000011000001101222211212122212221112222212212111211111211122111211212112221111222121221111111111111111111", "positions_angstrom": [[5.218, 5.362, 7.872], [2.767, 5.872, 10.212], [10.49, 1.882, 9.315], [4.324, 3.213, 5.983], [1.137, 1.319, 5.799], [6.629, 0.207, 6.001], [0.399, 10.289, 7.953], [4.559, 6.758, 7.313], [0.295, 4.996, 9.678], [7.077, 7.862, 16.419], [2.836, 3.386, 5.341], [2.194, 7.564, 6.529], [8.9, 9.381, 9.362], [7.838, 1.337, 8.118], [1.588, 2.146, 9.064], [8.465, 6.21, 9.727], [4.456, 1.588, 6.112], [6.845, 9.434, 11.019], [4.981, 9.351, 12.954], [7.751, 0.748, 16.36], [5.485, 5.298, 9.44], [3.844, 10.305, 9.056], [2.638, 0.895, 9.08], [8.05, 5.807, 13.202], [0.028, 6.51, 5.38], [4.884, 7.736, 10.786], [10.154, 7.907, 7.534], [0.349, 4.928, 13.317], [5.563, 3.87, 5.107], [4.366, 4.037, 7.406], [3.611, 3.092, 18.282], [4.326, 9.26, 6.16], [7.028, 4.199, 5.809], [9.284, 5.048, 9.022], [7.426, 7.275, 12.863], [3.38, 8.829, 8.525], [7.637, 2.713, 6.017], [4.371, 10.326, 10.595], [7.883, 5.416, 14.744], [1.472, 2.885, 6.077], [2.743, 7.57, 12.236], [6.804, 10.466, 15.338], [5.278, 9.235, 11.38], [0.607, 7.782, 6.211], [1.64, 4.73, 10.49], [0.201, 0.11, 6.332], [8.389, 9.985, 10.782], [0.757, 8.452, 10.002], [3.784, 9.844, 15.426], [7.078, 2.203, 16.75], [9.334, 9.491, 11.98], [1.792, 2.91, 7.669], [9.182, 0.542, 6.02], [3.716, 6.608, 11.345], [8.832, 1.974, 9.293], [9.522, 5.233, 7.43], [8.559, 3.575, 9.329], [1.888, 9.855, 17.996], [10.381, 8.952, 8.766], [7.81, 1.194, 6.517], [5.103, 0.162, 6.553], [3.623, 8.076, 7.099], [1.064, 5.626, 14.592], [8.308, 1.14, 10.614], [5.194, 0.178, 8.161], [0.514, 9.245, 5.496], [6.644, 5.122, 7.104], [0.252, 3.848, 5.604], [9.777, 5.136, 5.843], [1.093, 7.139, 15.25], [2.161, 3.2, 10.203], [8.309, 4.967, 5.121], [6.744, 5.255, 17.599], [5.391, 8.473, 22.068], [5.393, 5.754, 21.884], [1.895, 7.008, 23.466], [1.894, 5.755, 21.884], [1.392, 4.848, 12.095], [1.869, 5.772, 19.798], [5.389, 1.753, 23.457], [7.241, 4.521, 20.2], [3.64, 0.46, 23.822], [6.817, 1.795, 19.656], [7.14, 9.591, 22.354], [0.142, 4.346, 22.372], [1.889, 3.228, 22.075], [3.728, 1.362, 15.173], [7.138, 2.9, 23.892], [8.888, 1.753, 23.46], [8.891, 3.231, 22.079], [9.145, 4.834, 18.183], [3.397, 8.363, 14.101], [5.046, 3.803, 18.565], [7.14, 8.155, 23.888], [1.885, 0.504, 21.871], [8.895, 5.759, 21.89], [8.888, 0.506, 21.871], [1.893, 8.475, 22.068], [10.471, 9.92, 20.027], [0.139, 2.9, 23.893], [5.39, 0.502, 21.87], [5.053, 7.275, 18.415], [3.641, 4.343, 22.364], [1.906, 0.355, 19.71], [9.008, 2.301, 18.655], [5.281, 0.494, 19.732], [3.643, 8.156, 23.887], [5.536, 5.697, 19.582], [8.876, 6.104, 19.831], [0.195, 3.403, 18.46], [8.786, 7.603, 18.375], [3.701, 5.146, 20.322], [5.392, 7.007, 23.467], [5.323, 9.881, 18.097], [8.108, 10.355, 17.783], [10.444, 7.296, 16.349], [7.138, 0.458, 23.827], [3.645, 5.711, 23.839], [0.845, 1.926, 19.528], [9.207, 0.974, 15.638], [2.598, 7.392, 15.816], [3.642, 9.591, 22.35], [7.038, 7.061, 19.98], [3.672, 2.607, 16.723], [7.142, 5.712, 23.844], [3.64, 9.821, 20.28], [8.892, 8.478, 22.076], [2.279, 4.062, 18.475], [8.646, 0.615, 19.665], [5.392, 3.227, 22.072], [0.149, 5.712, 23.847], [1.888, 1.753, 23.459], [0.19, 4.547, 20.215], [7.274, 3.414, 18.363], [6.83, 8.424, 18.372], [4.646, 5.538, 12.081], [0.143, 9.593, 22.352], [0.137, 0.458, 23.827], [8.894, 7.01, 23.472], [0.138, 2.128, 15.005], [7.141, 4.345, 22.369], [4.667, 2.457, 13.913], [3.639, 2.901, 23.888], [0.146, 8.156, 23.886], [3.569, 8.572, 17.483], [7.368, 4.778, 12.167], [9.709, 6.04, 12.824], [0.463, 3.214, 16.51], [6.701, 6.329, 10.814], [10.203, 3.512, 13.645], [0.165, 7.033, 20.035], [5.284, 3.116, 11.52], [0.331, 8.331, 18.365], [5.223, 4.802, 15.358], [8.468, 6.25, 16.608], [0.296, 8.011, 11.987], [7.1, 9.779, 20.16], [3.602, 1.723, 19.218], [6.58, 8.57, 14.472], [2.201, 7.198, 18.497], [1.879, 1.363, 14.56], [1.098, 8.242, 14.032], [4.894, 7.278, 14.622]]}, "structure_after_r2SCAN": {"cell_angstrom": [10.5, 10.5, 29.0], "elements": "Si O O Si O O O O O O O O O O Si O O O O Si O Si O Si O O O Si O O Si O Si Si O O O O O Si O O Si Si Si Si Si O O O O O O Si Si O O O Si Si Si Si O O O O O O Si Si O O O O O Hf O O Hf Hf O O O Hf Hf O Hf O Hf O O Hf O O O O O O O O O O Hf Hf O Hf O Hf Hf Hf O O Hf O O O O O O O O Hf O O O O O O Hf O O Hf O Hf Hf O Hf O Hf Hf Hf O O O Yb O O O Yb O O Ba Yb Ba Yb Yb O O Yb O O O O", "tags": "0110000011001011011111110101001001100110111010111110011011000011000001101222211212122212221112222212212111211111211122111211212112221111222121221111111111111111111", "positions_angstrom": [[5.218, 5.362, 7.872], [2.776, 5.852, 10.156], [10.49, 1.87, 9.308], [4.324, 3.213, 5.983], [1.137, 1.319, 5.799], [6.629, 0.207, 6.001], [0.399, 10.289, 7.953], [4.559, 6.758, 7.313], [0.293, 4.996, 9.666], [7.044, 7.817, 16.342], [2.836, 3.386, 5.341], [2.194, 7.564, 6.529], [8.889, 9.368, 9.342], [7.838, 1.337, 8.118], [1.583, 2.141, 9.062], [8.461, 6.203, 9.73], [4.456, 1.588, 6.112], [6.834, 9.42, 11.024], [4.932, 9.283, 12.927], [7.708, 0.7, 16.26], [5.488, 5.296, 9.436], [3.84, 10.306, 9.05], [2.64, 0.897, 9.076], [8.029, 5.723, 13.182], [0.028, 6.51, 5.38], [4.881, 7.717, 10.739], [10.154, 7.907, 7.534], [0.334, 4.846, 13.282], [5.563, 3.87, 5.107], [4.366, 4.037, 7.406], [3.536, 3.022, 18.196], [4.326, 9.26, 6.16], [7.028, 4.199, 5.809], [9.282, 5.039, 9.02], [7.411, 7.203, 12.865], [3.38, 8.829, 8.525], [7.637, 2.713, 6.017], [4.359, 10.313, 10.59], [7.872, 5.305, 14.714], [1.472, 2.885, 6.077], [2.725, 7.553, 12.178], [6.689, 10.449, 15.278], [5.261, 9.209, 11.359], [0.607, 7.782, 6.211], [1.642, 4.73, 10.467], [0.201, 0.11, 6.332], [8.386, 9.953, 10.774], [0.759, 8.449, 9.994], [3.726, 9.755, 15.371], [7.1, 2.181, 16.661], [9.332, 9.407, 11.95], [1.792, 2.91, 7.669], [9.182, 0.542, 6.02], [3.71, 6.591, 11.299], [8.832, 1.963, 9.299], [9.522, 5.233, 7.43], [8.567, 3.566, 9.325], [1.806, 9.784, 17.908], [10.381, 8.952, 8.766], [7.81, 1.194, 6.517], [5.103, 0.162, 6.553], [3.623, 8.076, 7.099], [1.026, 5.508, 14.588], [8.331, 1.109, 10.617], [5.194, 0.178, 8.161], [0.514, 9.245, 5.496], [6.644, 5.122, 7.104], [0.252, 3.848, 5.604], [9.777, 5.136, 5.843], [1.048, 7.033, 15.215], [2.146, 3.191, 10.208], [8.309, 4.967, 5.121], [6.676, 5.211, 17.546], [5.312, 8.425, 21.953], [5.313, 5.706, 21.769], [1.815, 6.96, 23.351], [1.814, 5.707, 21.769], [1.397, 4.879, 12.07], [1.798, 5.701, 19.703], [5.31, 1.705, 23.342], [7.161, 4.46, 20.106], [3.56, 0.412, 23.707], [6.726, 1.721, 19.522], [7.061, 9.543, 22.239], [0.062, 4.298, 22.256], [1.809, 3.18, 21.96], [3.689, 1.273, 15.108], [7.058, 2.852, 23.776], [8.808, 1.705, 23.345], [8.811, 3.183, 21.964], [9.085, 4.776, 18.086], [3.341, 8.278, 14.068], [4.971, 3.75, 18.451], [7.061, 8.107, 23.773], [1.805, 0.456, 21.756], [8.816, 5.711, 21.775], [8.808, 0.458, 21.756], [1.814, 8.427, 21.952], [10.4, 9.877, 19.932], [0.059, 2.852, 23.778], [5.31, 0.454, 21.755], [4.991, 7.22, 18.325], [3.561, 4.295, 22.249], [1.84, 0.291, 19.607], [8.947, 2.276, 18.666], [5.204, 0.426, 19.632], [3.563, 8.108, 23.772], [5.465, 5.635, 19.475], [8.799, 6.041, 19.735], [0.122, 3.344, 18.344], [8.71, 7.554, 18.306], [3.629, 5.071, 20.215], [5.312, 6.959, 23.352], [5.272, 9.819, 18.007], [8.07, 10.322, 17.687], [10.389, 7.193, 16.304], [7.058, 0.41, 23.712], [3.565, 5.664, 23.724], [0.834, 1.861, 19.336], [9.148, 0.86, 15.49], [2.549, 7.307, 15.777], [3.562, 9.543, 22.235], [6.962, 6.992, 19.887], [3.597, 2.509, 16.645], [7.062, 5.664, 23.729], [3.571, 9.751, 20.168], [8.812, 8.43, 21.961], [2.208, 4.005, 18.363], [8.561, 0.556, 19.567], [5.312, 3.179, 21.957], [0.07, 5.664, 23.732], [1.808, 1.705, 23.344], [0.125, 4.471, 20.111], [7.214, 3.35, 18.29], [6.761, 8.355, 18.297], [4.627, 5.53, 12.059], [0.063, 9.545, 22.237], [0.057, 0.41, 23.712], [8.814, 6.962, 23.357], [0.1, 2.012, 14.902], [7.061, 4.297, 22.254], [4.608, 2.4, 13.869], [3.559, 2.853, 23.773], [0.066, 8.108, 23.771], [3.5, 8.526, 17.43], [7.334, 4.726, 12.123], [9.679, 5.948, 12.805], [0.376, 3.103, 16.404], [6.691, 6.315, 10.811], [10.224, 3.4, 13.535], [0.088, 6.945, 19.937], [5.242, 3.088, 11.498], [0.262, 8.259, 18.3], [5.154, 4.722, 15.315], [8.394, 6.181, 16.559], [0.287, 7.914, 11.947], [7.021, 9.72, 20.059], [3.545, 1.663, 19.145], [6.518, 8.525, 14.43], [2.149, 7.148, 18.445], [1.849, 1.265, 14.485], [1.045, 8.125, 13.99], [4.839, 7.216, 14.596]]}, "run_times": ["melt and quench of 2 cells with the learned potential PET-MAD, 64 runs (163 atoms): 3,443 to 9,035 s each on 4 vCPUs (AMD EPYC, Intel Xeon).", "r²SCAN relaxation in VASP, 128 runs (163 atoms): 1,469 to 5,126 s each on 16 vCPUs (AMD EPYC, Intel Xeon).", "HSE06 single point in VASP, 4 runs (163 atoms): 1,320 to 2,649 s each on 16 vCPUs (AMD EPYC, Intel Xeon)."]}